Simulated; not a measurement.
{"formula": "InAlSb2", "space_group": "P-4m2", "property": "point defect", "of": {"defect": "Sb on Al's site"}, "method": {"name": "r²SCAN+rVV10 supercell at one k-point, searched from several starting structures in PBEsol, corrected for its size, and set against HSE06's band edges", "program": "VASP 6.6.1, with our DFT code for the band edges and the permittivity, and pydefect 0.10.1 for the correction", "known_error": "This sort of defect wasn't checked systematically, but donors' levels deeper than 0.1 eV were 0.4 eV from measured ones on average, and anion vacancies' 0.6 eV; formation energies were 0.5 eV off for Schottky and Frenkel pairs, nearly all in halides, and a like calculation of neutral oxygen vacancies was 0.8 eV off."}, "notes": ["Charges from +2 to −2 were calculated, in a supercell of 48 atoms whose images lie 11.8 Å apart. There, at one mean-value k-point, away from Γ, VASP relaxed 16 defect structures with PBEsol, and then, with r²SCAN+rVV10, the best at each charge that the defect held. A relaxation stops, often at its first step in the second functional, once it is predicted to gain under 4 meV more in the first or 8 meV in the second, and that gain is counted. One that runs out of steps may have up to 50 meV left. The size correction (after Kumagai and Oba) uses a static permittivity of 13.5 to 13.8 by axis.", "Only the nearest neighbours are listed, so longer bonds may be left out.", "The remaining notes are on the crystal's structure and ground state.", "Without spin–orbit coupling, a narrow gap in r²SCAN+rVV10 of a compound of Sb, Te, Hg or Tl can be too wide as well as too narrow.", "With spin–orbit coupling a gap in r²SCAN+rVV10 is usually too narrow, so it needn't be nearer the real one than the gap without."], "caution": "Some of these results are doubtful; see the notes after them.", "values": {"host_band_gap_eV": 1.26, "stable_charges": [2, 1, 0], "transition_levels": [{"charges": "+2/+1", "above_valence_band_eV": 0.21, "below_conduction_band_eV": 1.05}, {"charges": "+1/0", "above_valence_band_eV": 0.62, "below_conduction_band_eV": 0.64}], "formation_energy_with_fermi_level_at_valence_band_top_eV": {"+2": 0.56, "+1": 0.77, "0": 1.39, "-1": 2.7, "-2": 4.04}, "formation_energy_with_fermi_level_in_mid_gap_eV": 1.39, "growth_for_these_energies": {"favours_the_defect": "most", "chemical_potentials_from_elements_at_0_K_eV": {"Sb": 0.0, "Al": -0.47}, "in_equilibrium_with": ["the phases into which the crystal would decompose, in its place", "elemental Sb", "solid AlSb from the Materials Project"]}, "opposite_growth": {"chemical_potentials_from_elements_at_0_K_eV": {"Sb": -0.4, "Al": -0.07}, "in_equilibrium_with": ["the phases into which the crystal would decompose, in its place", "elemental In", "solid AlSb from the Materials Project", "solid InSb from the Materials Project"], "adds_to_formation_energy_eV": 0.8}, "unpaired_electrons": {"+2": 0, "+1": 1, "0": 0}, "capture_of_a_carrier": {"charge_before": 1, "captures": "electron", "zero_phonon_line_eV": 0.64, "relaxation_energy_eV": 0.1, "mean_phonon_energy_meV": 22, "huang_rhys_factor": 4.6, "classical_barrier_to_nonradiative_capture_eV": 0.72, "emission_peak_if_radiative_eV": 0.54, "emission_width_at_300_K_eV": 0.17}}, "structure": {"cell": {"a": 4.476, "c": 6.34}, "sites": [["In", "1a", 0, 0, 0], ["Al", "1c", 0.5, 0.5, 0.5], ["Sb", "2g", 0, 0.5, 0.2669]], "relaxed_in": "r²SCAN+rVV10", "starting_structure": "a calculated one from the Materials Project"}, "ground_state": {"method": "r²SCAN+rVV10", "program": "our DFT code", "energy_above_hull_meV_per_atom": 8, "magnetic_order": "none"}, "notes_on_the_results": {"notes": ["Aligned by the mean electrostatic potential, HSE06's valence-band top lies 0.16 eV below r²SCAN+rVV10's, and its conduction-band bottom 0.10 eV above r²SCAN+rVV10's, whose gap is 0.99 eV with the supercell's settings. These values leave out spin–orbit coupling, which narrows the ground state's gap by 0.22 eV. Unless it is said below, a deep level stays put while those edges move, so its depth changes by that edge's shift.", "No negative state was found to be stable in the gap (though the crossing (0/−1) lies only 0.05 eV inside the conduction band).", "At a charge of +2, it has 4 Sb at 2.86 Å, where Al had 4 Sb at 2.68 Å. At a charge of +1, with one unpaired electron and 79% of the atoms' spin on five Sb, it has 4 Sb at 2.90 Å, where Al had 4 Sb at 2.68 Å. At a charge of 0, it has 4 Sb at 2.94 Å, where Al had 4 Sb at 2.68 Å.", "At a charge of −2 it or the atoms near it can rearrange, but the best such structure that was found misses being stable by 0.13 eV where it comes nearest: it has 1 Al at 2.87 Å and 3 Sb at 2.96 to 3.08 Å, where Al had 4 Sb at 2.68 Å (of which 1 Sb is now 3.54 Å away), and lies 1.3 Å off the site, and one Sb atom has moved 1.3 Å away from the defect's site.", "These energies put the crystal 6 meV per atom above its competing phases of other formulas, which is within the functional's error, so it is taken as level with them, which narrows the chemical potentials' range or fixes them.", "At a charge of +1 the defect can capture an electron from the conduction-band bottom, which frees 0.64 eV. The atoms then move, by 2.2 amu^½ Å in mass-weighted distance, and give 0.10 eV to phonons, so the emission peaks at 0.54 eV. By the forces that set off that motion, the phonons' mean energy is 22 meV, and so the Huang–Rhys factor is 4.6. That makes the band 0.11 eV wide at half its height in the cold, and 0.17 eV at 300 K. The two states' parabolas cross 0.72 eV up, which is the classical barrier to capture without light. Any error in HSE06's gap passes into these energies. Stiff modes rule the phonons' mean energy, so the Huang–Rhys factor is a lower bound. In our tests in GaN, this method's emission peaks were 0.15 to 0.9 eV too low.", "That near the valence-band top, and at so high a charge, (+2/+1) may not lie in the gap at all, given the error of the correction for the cell's size.", "The remaining notes are on the crystal's structure and ground state.", "The crystal lies 8 meV per atom above another structure of this formula, one from Alexandria in space group I-42d."]}, "run_times": {"this_property": ["Our DFT code, r²SCAN single point, 2 runs (4 atoms): 3 s (294 k-points) and 6 s (72 k-points) on 4 vCPUs.", "Our DFT code, r²SCAN single point with band energies, 3 runs (4 atoms): from 4 s (245 k-points, bands at 4 k-points) to 13 s (72 k-points, bands at 66 k-points) on 4 vCPUs (Intel Xeon), summing to 27 s.", "Our DFT code, HSE06 single point with band energies (4 atoms, 108 k-points, bands at 2 k-points): 17 s on 16 vCPUs (AMD EPYC).", "Our DFT code, r²SCAN DFPT Γ-point phonons, permittivity and Born charges with their ground state (4 atoms, 245 k-points, further k-points of its own for the field's response): 78 s on 4 vCPUs (Intel Xeon Platinum 8488C).", "pydefect, finite-size charge corrections, 17 runs: 2 to 3 s each on 4 vCPUs, summing to 35 s.", "Its runs, timed or not, include those on the perfect crystal, and any on an element, but not those behind its hull of competing phases."]}}